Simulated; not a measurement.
{"material": "amorphous Al₀.₉Hf₀.₁O₁.₁₃N₀.₂₈ on Si", "family": "amorphous insulators on silicon, germanium and other cubic channels", "design": {"channel": "Si", "host": "Al", "guest": "Hf", "share": 0.1, "nitrogen": 0.2}, "what": "one periodic stack of amorphous Al₀.₉Hf₀.₁O₁.₁₃N₀.₂₈ and Si(001), with two interfaces", "formula": "Al51Hf6N19O76Si88", "method": "A stack is periodic, with two abrupt interfaces on Si(001), and has no native oxide, interlayer, hydrogen or fixed charge. The insulator has just enough extra anions to take the electrons of the faces' cut bonds. The insulator was melted and quenched between the faces by the learned potential PET-MAD, with every mass set to 25 u, under restraints that keep the channel whole, its back bonds free of anions, the anions apart and the film unpolarised. Then r²SCAN relaxed it for up to about eight steps at one k-point, with the channel's inner planes held, and lined up the two sides by the potentials at their atoms. The insulator's edges are medians over 6 cells of the glass alone, which PET-MAD quenched and r²SCAN relaxed. They are from PBE0 with 1/ε∞ of exact exchange, in one snapshot of PET-MAD's zero-point and 300 K vibrations. The channel's edges are HSE06's at r²SCAN's lattice, with the valence edge raised as spin–orbit coupling raises r²SCAN's. The code is our DFT code, but for the channel's lattice and spin–orbit shift and the glass's ε∞, which are VASP's.", "check_against_measurements": {"summary": "This method failed its check, against internal photoemission from one group on 12 channels and photoemission from seven groups on silicon. Between channels, a change in the insulator's conduction edge over the channel's valence edge was 0.68 eV off (root mean square), where 0.5 was allowed and predicting no change gives 0.70. A change of insulator was 0.69 eV off for electrons, against 0.64, and 0.87 for holes, against 0.92. Without silica, both were about twice as far off as predicting no change. Against internal photoemission, the conduction edges of insulators other than silica lay 0.5 eV too low on silicon, on average, and 0.5 eV too high on germanium. Barriers for holes were 0.7 eV too high on average, and Al₂O₃'s and HfO₂'s on silicon 0.9 to 2.3 eV too high. Nine of the alloy channels weren't compared, SiGe among them. The channel's gap, which the barrier for electrons subtracts, is unchecked, as are the density, the permittivity and the bonds.", "properties": {}}, "caveats": ["The potential feels no long-range field, and it sets where the ions near the interface end up, and so the interface's dipole. Melting eight pairs again in r²SCAN moved their mean barriers by up to 0.7 eV, and the standard errors leave that out.", "A stack has a gap if r²SCAN gives it over 0.3 eV at its one k-point. The others are averaged in, and the mean is unsound if they are the majority.", "By our own rule, a cell is partly crystallised if its cations' strongest Bragg peak is over half a perfect crystal's. Glassy ones have 0.15 to 0.4 of it, and some lie between.", "The hybrid's gaps of these glasses can miss those of real films by about 2 eV either way. Silica's is 9.9 eV against a measured 8.9 (Afanas'ev and Stesmans, 2000)."], "why_null": "On silicon, melts by this potential put the conduction edges of Al₂O₃, AlN and ZrO₂ 0.9 to 1.7 eV below those from internal photoemission, so such melts' barriers are left null where the cations are mostly Al or mostly Zr.", "against_photoemission": "This very pair wasn't compared. In the check's Al₂O₃ on Si, the insulator's conduction edge over the channel's valence edge is 1.37 eV below the median of 4 series of measurements (whose values span 0.6 eV), and the barrier for holes is 1.87 eV above the median of 6 series of measurements (whose values span 1.0 eV). Nitrogen moves the valence edge, and this design may miss by another amount.", "this_stack": {"electron_barrier_ev": null, "hole_barrier_ev": null, "r2scan_gap_at_one_k_point_ev": 1.147}, "mean_of_all_stacks": {"electron_barrier_ev": null, "hole_barrier_ev": null, "percent_with_a_gap": 100.0}, "partly_crystallised": false, "strongest_bragg_peak_of_the_cations": 0.168, "mean_atom_of_the_channel_faces": {"bonds_to_insulator_anions": 1.938, "bonds_to_insulator_cations": 0.062, "bonds_along_the_face": 0.0, "share_with_under_four_bonds": 0.062}, "largest_force_left_ev_angstrom": 0.08, "quench_ps": 13.8, "structure_from_learned_potential": {"lattice_angstrom": [[10.88, 0.0, 0.0], [0.0, 10.88, 0.0], [0.0, 0.0, 31.383]], "sites_fractional": [["Si", 0.9985, 0.016, 0.432], ["Si", 0.2094, 0.2157, 0.4348], ["Si", 0.9956, 0.4801, 0.4302], ["Si", 0.2669, 0.7677, 0.4382], ["Si", 0.4759, 0.9693, 0.431], ["Si", 0.7664, 0.2871, 0.436], ["Si", 0.5173, 0.5195, 0.4395], ["Si", 0.7326, 0.7215, 0.4338], ["Si", 0.1282, 0.3664, 0.3881], ["Si", 0.3643, 0.1171, 0.3917], ["Si", 0.1225, 0.8749, 0.393], ["Si", 0.3747, 0.6258, 0.3941], ["Si", 0.6187, 0.3794, 0.3922], ["Si", 0.8618, 0.1302, 0.3911], ["Si", 0.6219, 0.864, 0.3903], ["Si", 0.8799, 0.6242, 0.3906], ["Si", 0.9945, 0.2472, 0.3464], ["Si", 0.2454, 0.9956, 0.3466], ["Si", 0.0011, 0.7519, 0.3476], ["Si", 0.2535, 0.4993, 0.3483], ["Si", 0.495, 0.2475, 0.3494], ["Si", 0.746, 0.9971, 0.3479], ["Si", 0.4966, 0.7436, 0.3467], ["Si", 0.7484, 0.5, 0.3475], ["Si", 0.125, 0.125, 0.3033], ["Si", 0.375, 0.375, 0.3033], ["Si", 0.125, 0.625, 0.3033], ["Si", 0.375, 0.875, 0.3033], ["Si", 0.625, 0.125, 0.3033], ["Si", 0.875, 0.375, 0.3033], ["Si", 0.625, 0.625, 0.3033], ["Si", 0.875, 0.875, 0.3033], ["Si", 0.0, 0.0, 0.26], ["Si", 0.25, 0.25, 0.26], ["Si", 0.0, 0.5, 0.26], ["Si", 0.25, 0.75, 0.26], ["Si", 0.5, 0.0, 0.26], ["Si", 0.75, 0.25, 0.26], ["Si", 0.5, 0.5, 0.26], ["Si", 0.75, 0.75, 0.26], ["Si", 0.125, 0.375, 0.2167], ["Si", 0.375, 0.125, 0.2167], ["Si", 0.125, 0.875, 0.2167], ["Si", 0.375, 0.625, 0.2167], ["Si", 0.625, 0.375, 0.2167], ["Si", 0.875, 0.125, 0.2167], ["Si", 0.625, 0.875, 0.2167], ["Si", 0.875, 0.625, 0.2167], ["Si", 0.0, 0.25, 0.1733], ["Si", 0.25, 0.0, 0.1733], ["Si", 0.0, 0.75, 0.1733], ["Si", 0.25, 0.5, 0.1733], ["Si", 0.5, 0.25, 0.1733], ["Si", 0.75, 0.0, 0.1733], ["Si", 0.5, 0.75, 0.1733], ["Si", 0.75, 0.5, 0.1733], ["Si", 0.125, 0.125, 0.13], ["Si", 0.375, 0.375, 0.13], ["Si", 0.125, 0.625, 0.13], ["Si", 0.375, 0.875, 0.13], ["Si", 0.625, 0.125, 0.13], ["Si", 0.875, 0.375, 0.13], ["Si", 0.625, 0.625, 0.13], ["Si", 0.875, 0.875, 0.13], ["Si", 0.0045, 0.9976, 0.0865], ["Si", 0.2525, 0.2484, 0.0864], ["Si", 0.9963, 0.5065, 0.0852], ["Si", 0.2495, 0.7486, 0.0857], ["Si", 0.5043, 0.0036, 0.0847], ["Si", 0.7447, 0.2561, 0.085], ["Si", 0.5052, 0.5008, 0.0847], ["Si", 0.743, 0.7537, 0.086], ["Si", 0.1385, 0.386, 0.0446], ["Si", 0.384, 0.1337, 0.0408], ["Si", 0.1234, 0.8701, 0.0409], ["Si", 0.3833, 0.6309, 0.0423], ["Si", 0.6291, 0.3835, 0.0365], ["Si", 0.8798, 0.1294, 0.0463], ["Si", 0.6349, 0.8869, 0.0388], ["Si", 0.8619, 0.6296, 0.0416], ["Si", 0.9733, 0.2936, 0.0118], ["Si", 0.2701, 0.9876, 0.0025], ["Si", 0.9618, 0.7746, 0.9992], ["Si", 0.2777, 0.4905, 0.9986], ["Si", 0.4858, 0.2804, 0.9922], ["Si", 0.7878, 0.0013, 0.9962], ["Si", 0.4824, 0.7814, 0.9988], ["Si", 0.7812, 0.482, 0.99], ["O", 0.0124, 0.9958, 0.5437], ["O", 0.3721, 0.8816, 0.9898], ["O", 0.5431, 0.2467, 0.9463], ["O", 0.0539, 0.8126, 0.7732], ["Hf", 0.4506, 0.5155, 0.55], ["Al", 0.5664, 0.2145, 0.8916], ["Al", 0.3117, 0.5718, 0.8468], ["N", 0.44, 0.5611, 0.8069], ["O", 0.3032, 0.4262, 0.8724], ["Al", 0.6774, 0.2848, 0.7442], ["N", 0.095, 0.1222, 0.4564], ["O", 0.5123, 0.2974, 0.8439], ["N", 0.1893, 0.5555, 0.658], ["Al", 0.9553, 0.8992, 0.9204], ["O", 0.3729, 0.913, 0.8988], ["O", 0.5793, 0.6604, 0.5485], ["Al", 0.1176, 0.1636, 0.7215], ["N", 0.0483, 0.122, 0.6218], ["Al", 0.5135, 0.4897, 0.6633], ["O", 0.7058, 0.7329, 0.6441], ["O", 0.2754, 0.6957, 0.7402], ["N", 0.7835, 0.3832, 0.7723], ["O", 0.8604, 0.5999, 0.7107], ["Al", 0.8479, 0.6582, 0.9163], ["N", 0.0304, 0.3705, 0.8277], ["Hf", 0.0614, 0.1883, 0.8607], ["O", 0.6767, 0.0801, 0.8707], ["Al", 0.7287, 0.8278, 0.7608], ["Al", 0.1846, 0.2257, 0.6338], ["Al", 0.4009, 0.2037, 0.6729], ["Al", 0.9575, 0.7086, 0.7398], ["N", 0.8143, 0.4896, 0.5317], ["Al", 0.3636, 0.5582, 0.7554], ["O", 0.9151, 0.5694, 0.6232], ["O", 0.1671, 0.0254, 0.7477], ["Al", 0.746, 0.4533, 0.8871], ["Al", 0.1148, 0.659, 0.9289], ["O", 0.7941, 0.7066, 0.5623], ["O", 0.7364, 0.2913, 0.8941], ["O", 0.2862, 0.6194, 0.561], ["O", 0.8912, 0.1637, 0.8184], ["O", 0.8222, 0.815, 0.8955], ["O", 0.7549, 0.9974, 0.6433], ["O", 0.2369, 0.4476, 0.753], ["O", 0.0913, 0.3508, 0.6175], ["Al", 0.1891, 0.7415, 0.7863], ["O", 0.1769, 0.6072, 0.8163], ["O", 0.1835, 0.152, 0.5448], ["O", 0.07, 0.7863, 0.6961], ["Al", 0.5876, 0.1417, 0.5035], ["O", 0.9397, 0.0632, 0.898], ["Hf", 0.8677, 0.1278, 0.6599], ["O", 0.2173, 0.7051, 0.481], ["Al", 0.0244, 0.9213, 0.7303], ["O", 0.8681, 0.8471, 0.7305], ["O", 0.6385, 0.6098, 0.4551], ["O", 0.6252, 0.9013, 0.7205], ["Al", 0.3515, 0.2797, 0.8535], ["O", 0.7431, 0.5403, 0.9395], ["Al", 0.5514, 0.4161, 0.8082], ["Hf", 0.8838, 0.8646, 0.5254], ["O", 0.0658, 0.5289, 0.564], ["N", 0.2109, 0.5413, 0.9544], ["Hf", 0.7502, 0.3077, 0.5516], ["Al", 0.1322, 0.0286, 0.5809], ["Al", 0.2084, 0.7103, 0.688], ["N", 0.9498, 0.2642, 0.5334], ["N", 0.8206, 0.2698, 0.6133], ["Al", 0.2516, 0.4304, 0.6966], ["O", 0.3752, 0.8696, 0.4497], ["Al", 0.7473, 0.0819, 0.8139], ["Al", 0.4596, 0.7746, 0.9028], ["O", 0.6648, 0.1348, 0.7678], ["O", 0.9471, 0.5971, 0.7846], ["Al", 0.6575, 0.7732, 0.5864], ["Al", 0.9149, 0.6014, 0.565], ["Al", 0.7913, 0.597, 0.6599], ["N", 0.8874, 0.3738, 0.9796], ["O", 0.3162, 0.7626, 0.648], ["O", 0.5815, 0.3764, 0.5709], ["O", 0.5568, 0.0276, 0.4687], ["O", 0.5396, 0.3616, 0.7558], ["Al", 0.38, 0.8882, 0.6189], ["Al", 0.2388, 0.8473, 0.8736], ["Al", 0.6672, 0.3004, 0.645], ["Al", 0.3033, 0.6218, 0.6177], ["N", 0.902, 0.9087, 0.9772], ["O", 0.4534, 0.173, 0.5341], ["Al", 0.0453, 0.136, 0.5123], ["Al", 0.6512, 0.8796, 0.6647], ["O", 0.0934, 0.5541, 0.8862], ["Al", 0.7142, 0.6247, 0.5165], ["Al", 0.5902, 0.6459, 0.8215], ["O", 0.5801, 0.7654, 0.8632], ["Al", 0.9797, 0.2575, 0.5912], ["O", 0.4693, 0.0894, 0.6999], ["O", 0.3262, 0.6972, 0.8823], ["O", 0.339, 0.1831, 0.6194], ["N", 0.2358, 0.222, 0.8154], ["O", 0.9161, 0.9509, 0.4696], ["Al", 0.1394, 0.6287, 0.5224], ["Al", 0.4669, 0.2517, 0.5867], ["Al", 0.0668, 0.5077, 0.6208], ["O", 0.4009, 0.5166, 0.7022], ["Al", 0.3012, 0.0552, 0.9102], ["O", 0.6378, 0.5038, 0.8484], ["Al", 0.5478, 0.0356, 0.7438], ["O", 0.7383, 0.0804, 0.9559], ["Hf", 0.2746, 0.0355, 0.8003], ["O", 0.5236, 0.7385, 0.9511], ["O", 0.4987, 0.3299, 0.6587], ["Al", 0.1539, 0.3481, 0.7876], ["N", 0.7427, 0.9199, 0.808], ["O", 0.9837, 0.0704, 0.7065], ["N", 0.6851, 0.669, 0.7749], ["O", 0.4412, 0.0198, 0.7848], ["O", 0.6762, 0.4769, 0.6588], ["N", 0.8871, 0.3784, 0.4488], ["O", 0.4673, 0.4877, 0.4874], ["O", 0.7777, 0.751, 0.4834], ["O", 0.3473, 0.3599, 0.5623], ["Al", 0.6549, 0.0317, 0.5931], ["Al", 0.1786, 0.4327, 0.9109], ["Al", 0.7079, 0.8709, 0.8596], ["O", 0.7322, 0.911, 0.5628], ["O", 0.6882, 0.2602, 0.4819], ["O", 0.3992, 0.164, 0.8895], ["O", 0.373, 0.379, 0.9839], ["O", 0.106, 0.8199, 0.9041], ["N", 0.2357, 0.2582, 0.6896], ["Al", 0.3066, 0.2416, 0.5257], ["O", 0.0442, 0.2764, 0.7515], ["O", 0.7346, 0.2342, 0.6922], ["Al", 0.9174, 0.3045, 0.7899], ["O", 0.0063, 0.7265, 0.5349], ["O", 0.5865, 0.1696, 0.6159], ["Al", 0.9422, 0.4106, 0.5037], ["O", 0.1913, 0.0324, 0.8662], ["O", 0.2596, 0.852, 0.8181], ["Al", 0.7939, 0.1381, 0.9087], ["O", 0.2557, 0.94, 0.5928], ["O", 0.69, 0.1278, 0.5461], ["O", 0.2754, 0.2848, 0.4746], ["O", 0.8664, 0.5575, 0.8712], ["Al", 0.7981, 0.5475, 0.7636], ["O", 0.0538, 0.5144, 0.4805], ["N", 0.9696, 0.6908, 0.9532], ["O", 0.2262, 0.0507, 0.9579], ["N", 0.5452, 0.8963, 0.6154], ["O", 0.1275, 0.2796, 0.9077], ["Al", 0.0102, 0.5402, 0.8363], ["O", 0.4505, 0.5581, 0.6177]]}, "structure_after_r2scan": {"lattice_angstrom": [[10.88, 0.0, 0.0], [0.0, 10.88, 0.0], [0.0, 0.0, 31.383]], "sites_fractional": [["Si", 0.9996, 0.0138, 0.4318], ["Si", 0.2098, 0.2145, 0.4351], ["Si", 0.9941, 0.4788, 0.4299], ["Si", 0.267, 0.7669, 0.438], ["Si", 0.475, 0.9671, 0.4309], ["Si", 0.7669, 0.2847, 0.4356], ["Si", 0.5174, 0.5189, 0.439], ["Si", 0.7319, 0.7201, 0.4334], ["Si", 0.1284, 0.3658, 0.3887], ["Si", 0.3647, 0.1169, 0.3924], ["Si", 0.1225, 0.8733, 0.3932], ["Si", 0.3742, 0.625, 0.3944], ["Si", 0.6186, 0.3779, 0.3925], ["Si", 0.8619, 0.1284, 0.3917], ["Si", 0.6218, 0.8637, 0.3904], ["Si", 0.8802, 0.6243, 0.3907], ["Si", 0.9941, 0.2469, 0.3466], ["Si", 0.2455, 0.9954, 0.3468], ["Si", 0.0012, 0.7516, 0.3473], ["Si", 0.2528, 0.4984, 0.3481], ["Si", 0.4946, 0.2468, 0.3491], ["Si", 0.7464, 0.9969, 0.3477], ["Si", 0.4966, 0.743, 0.3466], ["Si", 0.7481, 0.4997, 0.3475], ["Si", 0.125, 0.125, 0.3033], ["Si", 0.375, 0.375, 0.3033], ["Si", 0.125, 0.625, 0.3033], ["Si", 0.375, 0.875, 0.3033], ["Si", 0.625, 0.125, 0.3033], ["Si", 0.875, 0.375, 0.3033], ["Si", 0.625, 0.625, 0.3033], ["Si", 0.875, 0.875, 0.3033], ["Si", 0.0, 0.0, 0.26], ["Si", 0.25, 0.25, 0.26], ["Si", 0.0, 0.5, 0.26], ["Si", 0.25, 0.75, 0.26], ["Si", 0.5, 0.0, 0.26], ["Si", 0.75, 0.25, 0.26], ["Si", 0.5, 0.5, 0.26], ["Si", 0.75, 0.75, 0.26], ["Si", 0.125, 0.375, 0.2167], ["Si", 0.375, 0.125, 0.2167], ["Si", 0.125, 0.875, 0.2167], ["Si", 0.375, 0.625, 0.2167], ["Si", 0.625, 0.375, 0.2167], ["Si", 0.875, 0.125, 0.2167], ["Si", 0.625, 0.875, 0.2167], ["Si", 0.875, 0.625, 0.2167], ["Si", 0.0, 0.25, 0.1733], ["Si", 0.25, 0.0, 0.1733], ["Si", 0.0, 0.75, 0.1733], ["Si", 0.25, 0.5, 0.1733], ["Si", 0.5, 0.25, 0.1733], ["Si", 0.75, 0.0, 0.1733], ["Si", 0.5, 0.75, 0.1733], ["Si", 0.75, 0.5, 0.1733], ["Si", 0.125, 0.125, 0.13], ["Si", 0.375, 0.375, 0.13], ["Si", 0.125, 0.625, 0.13], ["Si", 0.375, 0.875, 0.13], ["Si", 0.625, 0.125, 0.13], ["Si", 0.875, 0.375, 0.13], ["Si", 0.625, 0.625, 0.13], ["Si", 0.875, 0.875, 0.13], ["Si", 0.0046, 0.9965, 0.0866], ["Si", 0.253, 0.2479, 0.0866], ["Si", 0.9969, 0.5049, 0.0855], ["Si", 0.2501, 0.7484, 0.0859], ["Si", 0.5043, 0.0028, 0.0849], ["Si", 0.7456, 0.2556, 0.0855], ["Si", 0.5053, 0.4999, 0.0851], ["Si", 0.7441, 0.7521, 0.086], ["Si", 0.1387, 0.3847, 0.0447], ["Si", 0.3835, 0.1325, 0.041], ["Si", 0.1234, 0.8679, 0.0407], ["Si", 0.3832, 0.6293, 0.0428], ["Si", 0.629, 0.3816, 0.0369], ["Si", 0.8795, 0.128, 0.0466], ["Si", 0.6352, 0.8853, 0.0392], ["Si", 0.8631, 0.627, 0.0417], ["Si", 0.9736, 0.2917, 0.0122], ["Si", 0.271, 0.9851, 0.0036], ["Si", 0.9621, 0.7726, 0.9997], ["Si", 0.2779, 0.4891, 0.9994], ["Si", 0.4851, 0.2791, 0.9935], ["Si", 0.7867, 0.9996, 0.9974], ["Si", 0.483, 0.779, 0.9999], ["Si", 0.7804, 0.4794, 0.9909], ["O", 0.0107, 0.993, 0.5444], ["O", 0.3731, 0.8794, 0.9903], ["O", 0.5433, 0.246, 0.9474], ["O", 0.0547, 0.8079, 0.7736], ["Hf", 0.4519, 0.511, 0.5496], ["Al", 0.5661, 0.2109, 0.8932], ["Al", 0.312, 0.5671, 0.8474], ["N", 0.4411, 0.5567, 0.8076], ["O", 0.3033, 0.4216, 0.8731], ["Al", 0.678, 0.2811, 0.7443], ["N", 0.0968, 0.1186, 0.4566], ["O", 0.5129, 0.2932, 0.8454], ["N", 0.191, 0.5498, 0.658], ["Al", 0.9541, 0.8897, 0.9219], ["O", 0.3745, 0.9084, 0.8991], ["O", 0.5804, 0.6558, 0.5489], ["Al", 0.1196, 0.1569, 0.721], ["N", 0.049, 0.1178, 0.6225], ["Al", 0.5161, 0.4843, 0.6634], ["O", 0.7074, 0.7282, 0.6444], ["O", 0.2761, 0.6894, 0.7405], ["N", 0.7871, 0.3778, 0.7716], ["O", 0.861, 0.5954, 0.7108], ["Al", 0.8463, 0.6543, 0.9163], ["N", 0.0318, 0.3645, 0.8275], ["Hf", 0.0629, 0.1831, 0.8615], ["O", 0.6781, 0.0686, 0.8716], ["Al", 0.7293, 0.8224, 0.7611], ["Al", 0.1857, 0.2214, 0.6333], ["Al", 0.4028, 0.1981, 0.6725], ["Al", 0.9584, 0.7033, 0.7399], ["N", 0.8146, 0.4862, 0.5317], ["Al", 0.3653, 0.5521, 0.7558], ["O", 0.9164, 0.5653, 0.6234], ["O", 0.1697, 0.0201, 0.7481], ["Al", 0.7464, 0.4477, 0.8878], ["Al", 0.1143, 0.6558, 0.9292], ["O", 0.7953, 0.7027, 0.5625], ["O", 0.7361, 0.2842, 0.8941], ["O", 0.2885, 0.615, 0.5611], ["O", 0.8922, 0.1579, 0.8187], ["O", 0.8195, 0.8116, 0.8956], ["O", 0.7551, 0.9928, 0.6435], ["O", 0.2389, 0.4408, 0.753], ["O", 0.0899, 0.3458, 0.6179], ["Al", 0.1898, 0.7365, 0.7865], ["O", 0.1787, 0.6024, 0.8164], ["O", 0.1831, 0.1484, 0.5455], ["O", 0.0718, 0.7795, 0.6967], ["Al", 0.5881, 0.1378, 0.5032], ["O", 0.9407, 0.0577, 0.8988], ["Hf", 0.8676, 0.1226, 0.66], ["O", 0.2174, 0.7043, 0.4811], ["Al", 0.0251, 0.9154, 0.7305], ["O", 0.8692, 0.8415, 0.7311], ["O", 0.6384, 0.6086, 0.4556], ["O", 0.6261, 0.8964, 0.7204], ["Al", 0.352, 0.2746, 0.8548], ["O", 0.7426, 0.5361, 0.9397], ["Al", 0.5504, 0.412, 0.8095], ["Hf", 0.8842, 0.8614, 0.5251], ["O", 0.0673, 0.5267, 0.5641], ["N", 0.2105, 0.5398, 0.955], ["Hf", 0.7521, 0.303, 0.5505], ["Al", 0.1316, 0.0242, 0.581], ["Al", 0.2101, 0.704, 0.688], ["N", 0.9499, 0.2611, 0.5338], ["N", 0.8205, 0.2614, 0.6133], ["Al", 0.2539, 0.4245, 0.6964], ["O", 0.3731, 0.87, 0.4504], ["Al", 0.7487, 0.0764, 0.8136], ["Al", 0.4602, 0.7698, 0.9035], ["O", 0.6653, 0.1313, 0.7682], ["O", 0.9479, 0.5927, 0.785], ["Al", 0.6588, 0.769, 0.5862], ["Al", 0.916, 0.5981, 0.5648], ["Al", 0.7925, 0.5922, 0.6598], ["N", 0.8873, 0.3728, 0.9802], ["O", 0.3174, 0.7568, 0.6481], ["O", 0.5835, 0.3712, 0.5718], ["O", 0.556, 0.023, 0.4693], ["O", 0.5409, 0.3572, 0.7574], ["Al", 0.3806, 0.8818, 0.6184], ["Al", 0.2403, 0.8434, 0.8738], ["Al", 0.6677, 0.2941, 0.6444], ["Al", 0.3057, 0.6156, 0.6176], ["N", 0.8999, 0.9059, 0.9785], ["O", 0.4536, 0.1694, 0.5339], ["Al", 0.0452, 0.132, 0.5121], ["Al", 0.6518, 0.8744, 0.6646], ["O", 0.094, 0.5503, 0.8863], ["Al", 0.7148, 0.622, 0.516], ["Al", 0.5913, 0.6425, 0.8221], ["O", 0.58, 0.7627, 0.8635], ["Al", 0.9794, 0.2509, 0.5913], ["O", 0.4698, 0.0858, 0.7011], ["O", 0.3279, 0.693, 0.8824], ["O", 0.3404, 0.18, 0.6194], ["N", 0.2373, 0.2161, 0.8164], ["O", 0.9175, 0.9492, 0.4701], ["Al", 0.1382, 0.6259, 0.5212], ["Al", 0.4681, 0.2468, 0.5862], ["Al", 0.0679, 0.5029, 0.6204], ["O", 0.4033, 0.5108, 0.7026], ["Al", 0.3024, 0.0496, 0.9112], ["O", 0.6391, 0.4996, 0.8489], ["Al", 0.55, 0.0305, 0.7443], ["O", 0.7364, 0.0761, 0.9564], ["Hf", 0.2772, 0.0306, 0.8005], ["O", 0.5234, 0.7348, 0.9519], ["O", 0.5006, 0.3249, 0.6595], ["Al", 0.156, 0.3413, 0.7878], ["N", 0.7404, 0.9151, 0.808], ["O", 0.9855, 0.0637, 0.7064], ["N", 0.6865, 0.6636, 0.7755], ["O", 0.4438, 0.0132, 0.7855], ["O", 0.6786, 0.4713, 0.6588], ["N", 0.8867, 0.377, 0.449], ["O", 0.4692, 0.484, 0.4874], ["O", 0.7789, 0.7489, 0.4833], ["O", 0.3485, 0.356, 0.5628], ["Al", 0.654, 0.0267, 0.593], ["Al", 0.1787, 0.4297, 0.912], ["Al", 0.705, 0.8739, 0.8606], ["O", 0.7319, 0.9072, 0.563], ["O", 0.6909, 0.2558, 0.4824], ["O", 0.3999, 0.1595, 0.8908], ["O", 0.3736, 0.3784, 0.9843], ["O", 0.1074, 0.8155, 0.9039], ["N", 0.2368, 0.2522, 0.6894], ["Al", 0.3063, 0.2381, 0.5259], ["O", 0.047, 0.2685, 0.7517], ["O", 0.7353, 0.2288, 0.6923], ["Al", 0.9196, 0.2981, 0.7897], ["O", 0.0074, 0.7244, 0.5353], ["O", 0.5849, 0.1631, 0.6165], ["Al", 0.9427, 0.4071, 0.5034], ["O", 0.1941, 0.0278, 0.8664], ["O", 0.2601, 0.8476, 0.8181], ["Al", 0.7944, 0.1307, 0.9094], ["O", 0.2542, 0.9351, 0.5941], ["O", 0.6882, 0.124, 0.5466], ["O", 0.2731, 0.284, 0.4755], ["O", 0.867, 0.5515, 0.8716], ["Al", 0.7991, 0.5421, 0.7636], ["O", 0.0531, 0.5129, 0.4805], ["N", 0.9684, 0.6927, 0.9523], ["O", 0.2265, 0.0466, 0.9587], ["N", 0.546, 0.8903, 0.6156], ["O", 0.1269, 0.276, 0.9079], ["Al", 0.0106, 0.5335, 0.8367], ["O", 0.4521, 0.552, 0.6182]]}, "definitions": "The barrier for holes is the channel's valence edge less the insulator's, and that for electrons is the insulator's conduction edge less the channel's. By our own rule, the glass's valence edge passes over one filled level for every 20 anions, which in oxides usually puts it 0.2 to 0.7 eV under the highest, and with nitrogen can put it further. Its conduction edge passes over up to as many empty levels that are spread over fewer than ten atoms.", "run_times": ["r²SCAN and HSE06 on the channel's crystal in our DFT code (8 atoms): 26 s on 16 vCPUs (Intel Xeon).", "melt, quench and vibrations of the glass with PET-MAD, 6 runs (123 atoms): 1,410 to 1,506 s each on 4 vCPUs (Intel Xeon).", "r²SCAN relaxation of the glass in our DFT code, 6 runs (123 atoms): 145 to 904 s each on 16 vCPUs (AMD EPYC, Intel Xeon).", "levels of the glass in our DFT code, once with HSE06 and twice with dielectric-dependent PBE0, 6 runs (123 atoms): 229 to 490 s each on 16 vCPUs (AMD EPYC, Intel Xeon).", "melt and quench of the insulator on the channel with PET-MAD, 10 runs (240 atoms): 1,121 to 1,527 s each on 16 vCPUs (AMD EPYC).", "r²SCAN relaxation of the stack in our DFT code, 10 runs (240 atoms): 83 to 247 s each on 16 vCPUs (AMD EPYC, Intel Xeon)."]}